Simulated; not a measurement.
{"subject": "A step of wet etching: the Si–Si bond of Si(OH)₃–SiH₃, attacked in water by HF₂⁻ with NH₄⁺, with 3 further water molecules", "context": "The cluster is a free molecule that stands for one site of silicon, with no lattice to hold it. The etchant is met in buffered HF. Clusters and etchants are crossed systematically, so this needn't be a workable etch, and one step's rate isn't a film's etch rate.", "cluster_smiles": "O[Si:1](O)(O)[SiH3:2]", "etchant_smiles": "[F-:3].F.[NH4+]", "numbered_atoms": "1 is the centre, 2 leaves it, and 3 or an atom like it attacks. Protons on N, O, S and halogens are free to move, so the names are of the starting forms.", "total_charge": 0, "method": {"search": "A learned potential (OrbMol-v2), with a correction for the solvent that we fitted to DFT, searched at random for the complexes, intermediates and saddles, with protons passing directly or by way of the other molecules. It kept only paths on which the named etchant breaks the named bond, though a water may bind the centre too, and which leave the cluster's other bonds whole. So an attack by another of the molecules, on another bond or on a capping group may be faster. Most of that search ran on a quicker network that we taught to copy the potential, which then refined the lowest. All structures are closed shells, so no path by way of radicals, or of the solid's own electrons and holes, was searched.", "structures_and_vibrations": "B3LYP-D4 in PySCF, in a C-PCM continuum of water with SMD's radii (but at least 2 Å for metals), then converged the lowest candidates, followed each saddle downhill to both its ends by relaxations in short steps, and gave the vibrations, by differences of its forces. Its basis is def2-SVP on H to F, and def2-TZVP on heavier atoms without the main groups' f functions, with diffuse functions on N, chalcogens and halogens. Every structure, vibration and energy here is from DFT or beyond. ", "energies": "Final energies are single points by PySCF, in the def2-TZVPD basis with density fitting, in SMD's continuum of water at 25 °C, with SMD18's radii for Br and I and at least 2 Å for each metal. Elements past Kr have def2's scalar-relativistic core potentials, and there is no other relativity, no spin–orbit coupling and no counterpoise correction. The second continuum is C-PCM, with 1.2 times the van der Waals radii (1.32 Å for H, and at least 2.4 Å for metals) and no surface tensions. The values in a vacuum are on the same structures. There most ions with two or more negative charges don't bind their last electrons, which only the basis holds in. CCSD(T) is a composite estimate of its basis limit in a vacuum, with ωB97M-V's solvation energy added: Hartree–Fock in quadruple zeta, MP2's correlation extrapolated from triple and quadruple zeta (both by PySCF), and Psi4's DLPNO-CCSD(T) less its local MP2 in triple zeta, with its normal cut-offs, but for a tight one on pairs and looser ones on triples. The bases are jun-cc-pV(n+d)Z for H, B to F and Al to Cl, cc-pwCVnZ for the d block, and aug-cc-pwCVnZ less its highest diffuse shell for the heavier p block, with core potentials from Cu on. The d block's outer cores and the heavier p block's d shells are correlated, and other cores are frozen. On 14 small reactions of ours, the local approximation was 0.014 eV (0.6% of their mean size) from canonical CCSD(T) on average, and at most 0.04 eV (3%), and bound every complex a little too weakly.", "charges_and_bond_orders": "Charges, Wiberg's bond orders (both in intrinsic atomic orbitals) and frontier levels are ωB97M-V's in SMD. Atoms are numbered by their lines in that point's own structure, and angles are in degrees.", "free_energies": "A free energy adds to each method's energy the zero-point and thermal terms of a rigid rotor and harmonic oscillator, with Grimme's free-rotor entropy for soft modes, at 1 mol/L. Each state is the lowest arrangement that was found for it, with no symmetry number or entropy of conformers, so values are for one bond. Changes of conformer and of hydrogen bonds, the moves of protons away from an intermediate's centre or within the reactants' and products' complexes, and a metal's uptake of water are all taken to be fast.", "barriers_and_rates": "The barrier is the largest rise in free energy along the path, from the separate reactants, their complex, or any intermediate that is reached before that rise's top. B3LYP-D4, with estimated thermal terms, judges which minima off the path are so reached. But where such a minimum seemed deep enough to raise the barrier, and its way in lay within about 30 kJ/mol of that top, ωB97M-V at 25 °C settles it for all methods. Every method's barrier is along the path that is lowest by ωB97M-V, which needn't be its own lowest. Rates are Eyring's, with no tunnelling or recrossing. The continuum is that of pure water at 25 °C at every temperature, which is a rough stand-in for a hot or concentrated bath, and its own entropy is counted in the energy. Bringing molecules together costs a gas's entropy here, so a barrier from the separate reactants probably grows too fast with temperature, by roughly 15 kJ/mol in 100 K, and these rates give no reliable activation energy."}, "known_errors": "These calculations missed their check against measurements, in every method. On 31 measured rates of molecules in water, ωB97M-V's barriers are 13 kJ/mol (17%) off on average, which is over a hundredfold in rate. It orders 49 of 53 clearly different pairs of molecules' rates rightly, but its differences are about as far off as the measured ones are large. Against 19 etch rates of Si, Ge and their compounds, each taken as one site's barrier, it's 27 kJ/mol (30%) off, and orders only 16 of 21 clear pairs rightly, so it doesn't predict selectivities. Its 22 activation energies are 30 kJ/mol (51%) too low on average. No molecule tested an oxidation, fluoride's attack on Si, or any bond of Si or Ge but Si–O, and nothing tested HfO₂, ZrO₂, a low-k film or any III–V compound but AlN. For Si–Si and Si–H bonds, ωB97M-V's barriers are 4 kJ/mol (5%) off on average against five etch rates of silicon, in baths with no oxidant. In our own tests, three new searches in place of the one, with an earlier and less thorough way of following them up, moved 102 barriers by 4 kJ/mol (6%) on average, 13 of them by over 10, and by at most 26. Converging and vibrating the structures again in a triple-zeta basis on every atom moved 21 smaller cases' barriers by 1.2 kJ/mol (1.4%) on average, and by at most 4. The forces leave out the grid's response. Adding it, on a finer grid, moved 34 structures' free energies by 0.3 kJ/mol on average (0.4% of a typical barrier), and by at most 3.", "separate_reactants": {"about": "The zero of every level is the cluster alone at 1 mol/L, and the etchant together with its waters at 1 mol/L, each in the continuum. That leaves out the coming together of HF₂⁻ and NH₄⁺ from a dilute bath, whose free energy is +11 kJ/mol by ωB97M-V at 1 mol/L, from three waters round each.", "cluster": {"centre": "Si2", "centre's_charge": 1.56, "centre's_neighbours": [{"atoms": "Si2–Si5", "group": "SiH₃, which leaves", "length_ang": 2.341, "bond_order": 0.9, "charge": 0.3}, {"atoms": "Si2–O1", "group": "OH", "length_ang": 1.649, "bond_order": 0.74, "charge": -0.91, "hydrogen_bonds_accepted": 0, "angle_from_the_leaving_atom": 114}, {"atoms": "Si2–O3", "group": "OH", "length_ang": 1.648, "bond_order": 0.76, "charge": -0.91, "hydrogen_bonds_accepted": 0, "angle_from_the_leaving_atom": 105}, {"atoms": "Si2–O4", "group": "OH", "length_ang": 1.649, "bond_order": 0.74, "charge": -0.91, "hydrogen_bonds_accepted": 0, "angle_from_the_leaving_atom": 114}], "highest_filled_eV": -10.131, "lowest_empty_eV": 0.69}, "etchant_with_its_waters": {"molecules": "HF₂⁻ + NH₄⁺ + 3 H₂O", "highest_filled_eV": -11.541}}, "mechanism": "associative: the centre takes a new group, and the bond breaks afterwards", "lowest_path_found": [{"point": "the reactants' complex", "molecules": "Si₂H₆O₃ + HF₂⁻ + NH₄⁺ + 3 H₂O", "free_energy_at_25_C_kJ_per_mol": {"ωB97M-V": 12.3, "PBE0-D3(BJ)": 7.4, "r²SCAN-D4": 7.4, "LC-ωPBE-D3(BJ)": 14.1, "ωB97M-V in C-PCM": 11.0}, "energy_without_thermal_terms_by_ωB97M-V_kJ_per_mol": -51.0, "centre": "Si2", "centre's_charge": 1.52, "centre's_neighbours": [{"atoms": "Si2–Si5", "group": "SiH₃, which leaves", "length_ang": 2.34, "bond_order": 0.92, "charge": 0.31}, {"atoms": "Si2–O1", "group": "OH", "length_ang": 1.659, "bond_order": 0.71, "charge": -0.91, "hydrogen_bonds_accepted": 1, "angle_from_the_leaving_atom": 112}, {"atoms": "Si2–O3", "group": "OH", "length_ang": 1.639, "bond_order": 0.78, "charge": -0.93, "hydrogen_bonds_accepted": 0, "angle_from_the_leaving_atom": 108}, {"atoms": "Si2–O4", "group": "OH", "length_ang": 1.64, "bond_order": 0.78, "charge": -0.94, "hydrogen_bonds_accepted": 0, "angle_from_the_leaving_atom": 107}]}, {"point": "saddle 1", "what": "Between the two ends of its descents, Si2–F6 forms.", "unstable_mode_per_cm": "105i", "that_mode_mostly_changes": ["Si2–F6"], "free_energy_at_25_C_kJ_per_mol": {"ωB97M-V": 42.4, "PBE0-D3(BJ)": 45.0, "r²SCAN-D4": 37.2, "LC-ωPBE-D3(BJ)": 44.9, "ωB97M-V in C-PCM": 47.9}, "energy_without_thermal_terms_by_ωB97M-V_kJ_per_mol": -21.1, "centre": "Si2", "centre's_charge": 1.52, "centre's_neighbours": [{"atoms": "Si2–Si5", "group": "SiH₃, which leaves", "length_ang": 2.334, "bond_order": 0.9, "charge": 0.31}, {"atoms": "Si2–O1", "group": "OH", "length_ang": 1.679, "bond_order": 0.69, "charge": -0.88, "hydrogen_bonds_accepted": 1, "angle_from_the_leaving_atom": 116}, {"atoms": "Si2–O3", "group": "OH", "length_ang": 1.701, "bond_order": 0.64, "charge": -0.9, "hydrogen_bonds_accepted": 1, "angle_from_the_leaving_atom": 106}, {"atoms": "Si2–O4", "group": "OH", "length_ang": 1.659, "bond_order": 0.74, "charge": -0.91, "hydrogen_bonds_accepted": 0, "angle_from_the_leaving_atom": 120}, {"atoms": "Si2–F6", "group": "F", "length_ang": 2.198, "bond_order": 0.21, "charge": -0.66, "hydrogen_bonds_accepted": 2, "angle_from_the_leaving_atom": 78}]}, {"point": "intermediate 1", "what": "an adduct", "molecules": "Si₂H₆O₃F⁻ + HF + NH₄⁺ + 3 H₂O", "free_energy_at_25_C_kJ_per_mol": {"ωB97M-V": 30.2, "PBE0-D3(BJ)": 28.3, "r²SCAN-D4": 21.7, "LC-ωPBE-D3(BJ)": 31.1, "ωB97M-V in C-PCM": 26.1}, "energy_without_thermal_terms_by_ωB97M-V_kJ_per_mol": -32.1, "centre": "Si2", "centre's_charge": 1.57, "centre's_neighbours": [{"atoms": "Si2–Si5", "group": "SiH₃, which leaves", "length_ang": 2.357, "bond_order": 0.86, "charge": 0.25}, {"atoms": "Si2–O1", "group": "OH", "length_ang": 1.697, "bond_order": 0.67, "charge": -0.88, "hydrogen_bonds_accepted": 1, "angle_from_the_leaving_atom": 120}, {"atoms": "Si2–O3", "group": "OH", "length_ang": 1.698, "bond_order": 0.66, "charge": -0.86, "hydrogen_bonds_accepted": 1, "angle_from_the_leaving_atom": 120}, {"atoms": "Si2–O4", "group": "OH", "length_ang": 1.762, "bond_order": 0.54, "charge": -0.91, "hydrogen_bonds_accepted": 1, "angle_from_the_leaving_atom": 96}, {"atoms": "Si2–F6", "group": "F", "length_ang": 1.776, "bond_order": 0.44, "charge": -0.67, "hydrogen_bonds_accepted": 0, "angle_from_the_leaving_atom": 87}], "imaginary_modes_counted_as_real_per_cm": ["4i"]}, {"point": "saddle 2", "what": "Between the two ends of its descents, Si2–Si5 breaks.", "unstable_mode_per_cm": "103i", "that_mode_mostly_changes": ["Si2–Si5"], "free_energy_at_25_C_kJ_per_mol": {"ωB97M-V": 61.2, "PBE0-D3(BJ)": 60.7, "r²SCAN-D4": 59.5, "LC-ωPBE-D3(BJ)": 80.0, "ωB97M-V in C-PCM": 60.5}, "energy_without_thermal_terms_by_ωB97M-V_kJ_per_mol": 2.2, "centre": "Si2", "centre's_charge": 1.93, "centre's_neighbours": [{"atoms": "Si2–Si5", "group": "SiH₃, which leaves", "length_ang": 3.231, "bond_order": 0.21, "charge": -0.27}, {"atoms": "Si2–O1", "group": "OH", "length_ang": 1.635, "bond_order": 0.76, "charge": -0.91, "hydrogen_bonds_accepted": 0, "angle_from_the_leaving_atom": 84}, {"atoms": "Si2–O3", "group": "OH", "length_ang": 1.647, "bond_order": 0.72, "charge": -0.87, "hydrogen_bonds_accepted": 1, "angle_from_the_leaving_atom": 79}, {"atoms": "Si2–O4", "group": "OH", "length_ang": 1.65, "bond_order": 0.71, "charge": -0.88, "hydrogen_bonds_accepted": 1, "angle_from_the_leaving_atom": 80}, {"atoms": "Si2–F6", "group": "F", "length_ang": 1.621, "bond_order": 0.59, "charge": -0.6, "hydrogen_bonds_accepted": 0, "angle_from_the_leaving_atom": 176}]}, {"point": "intermediate 2", "what": "an intermediate with the bond broken and a new group on the centre", "molecules": "SiH₃O₃F + SiH₃⁻ + HF + NH₄⁺ + 3 H₂O", "free_energy_at_25_C_kJ_per_mol": {"ωB97M-V": 43.1, "PBE0-D3(BJ)": 40.6, "r²SCAN-D4": 32.3, "LC-ωPBE-D3(BJ)": 63.9, "ωB97M-V in C-PCM": 47.3}, "energy_without_thermal_terms_by_ωB97M-V_kJ_per_mol": -16.3, "centre": "Si2", "centre's_charge": 1.99, "centre's_neighbours": [{"atoms": "Si2–Si5", "group": "SiH₃, which leaves", "length_ang": 4.144, "bond_order": 0, "charge": -0.22}, {"atoms": "Si2–O1", "group": "OH", "length_ang": 1.622, "bond_order": 0.78, "charge": -0.92, "hydrogen_bonds_accepted": 1, "angle_from_the_leaving_atom": 45}, {"atoms": "Si2–O3", "group": "OH", "length_ang": 1.623, "bond_order": 0.77, "charge": -0.92, "hydrogen_bonds_accepted": 1, "angle_from_the_leaving_atom": 91}, {"atoms": "Si2–O4", "group": "OH", "length_ang": 1.625, "bond_order": 0.78, "charge": -0.91, "hydrogen_bonds_accepted": 0, "angle_from_the_leaving_atom": 156}, {"atoms": "Si2–F6", "group": "F", "length_ang": 1.615, "bond_order": 0.62, "charge": -0.59, "hydrogen_bonds_accepted": 0, "angle_from_the_leaving_atom": 81}]}, {"point": "saddle 3", "what": "Between the two ends of its descents, Si2–F7 forms and H27 moves from F7 to O11.", "unstable_mode_per_cm": "197i", "that_mode_mostly_changes": ["Si2–F7", "F7–H27"], "free_energy_at_25_C_kJ_per_mol": {"ωB97M-V": 73.9, "PBE0-D3(BJ)": 81.7, "r²SCAN-D4": 71.6, "LC-ωPBE-D3(BJ)": 99.4, "ωB97M-V in C-PCM": 83.0}, "energy_without_thermal_terms_by_ωB97M-V_kJ_per_mol": 14.0, "centre": "Si2", "centre's_charge": 1.98, "centre's_neighbours": [{"atoms": "Si2–Si5", "group": "SiH₃, which leaves", "length_ang": 5.711, "bond_order": 0, "charge": -0.29}, {"atoms": "Si2–O1", "group": "OH", "length_ang": 1.644, "bond_order": 0.72, "charge": -0.88, "hydrogen_bonds_accepted": 1, "angle_from_the_leaving_atom": 30}, {"atoms": "Si2–O3", "group": "OH", "length_ang": 1.635, "bond_order": 0.76, "charge": -0.91, "hydrogen_bonds_accepted": 0, "angle_from_the_leaving_atom": 121}, {"atoms": "Si2–O4", "group": "OH", "length_ang": 1.649, "bond_order": 0.72, "charge": -0.89, "hydrogen_bonds_accepted": 1, "angle_from_the_leaving_atom": 96}, {"atoms": "Si2–F6", "group": "F", "length_ang": 1.629, "bond_order": 0.57, "charge": -0.61, "hydrogen_bonds_accepted": 0, "angle_from_the_leaving_atom": 123}, {"atoms": "Si2–F7", "group": "F", "length_ang": 2.263, "bond_order": 0.19, "charge": -0.64, "hydrogen_bonds_accepted": 1, "angle_from_the_leaving_atom": 56}], "other_changing_bonds": [{"atoms": "F7–H27", "length_ang": 1.278, "bond_order": 0.29}, {"atoms": "O11–H27", "length_ang": 1.101, "bond_order": 0.53}]}, {"point": "intermediate 3", "what": "an intermediate with the bond broken and a new group on the centre", "molecules": "SiH₃O₃F₂⁻ + SiH₃⁻ + NH₄⁺ + H₃O⁺ + 2 H₂O", "free_energy_at_25_C_kJ_per_mol": {"ωB97M-V": 46.4, "PBE0-D3(BJ)": 54.3, "r²SCAN-D4": 40.3, "LC-ωPBE-D3(BJ)": 68.3, "ωB97M-V in C-PCM": 53.0}, "energy_without_thermal_terms_by_ωB97M-V_kJ_per_mol": -15.8, "centre": "Si2", "centre's_charge": 1.96, "centre's_neighbours": [{"atoms": "Si2–Si5", "group": "SiH₃, which leaves", "length_ang": 5.09, "bond_order": 0, "charge": -0.26}, {"atoms": "Si2–O1", "group": "OH", "length_ang": 1.68, "bond_order": 0.68, "charge": -0.89, "hydrogen_bonds_accepted": 1, "angle_from_the_leaving_atom": 54}, {"atoms": "Si2–O3", "group": "OH", "length_ang": 1.693, "bond_order": 0.65, "charge": -0.84, "hydrogen_bonds_accepted": 1, "angle_from_the_leaving_atom": 89}, {"atoms": "Si2–O4", "group": "OH", "length_ang": 1.68, "bond_order": 0.68, "charge": -0.89, "hydrogen_bonds_accepted": 1, "angle_from_the_leaving_atom": 124}, {"atoms": "Si2–F6", "group": "F", "length_ang": 1.722, "bond_order": 0.49, "charge": -0.66, "hydrogen_bonds_accepted": 0, "angle_from_the_leaving_atom": 138}, {"atoms": "Si2–F7", "group": "F", "length_ang": 1.689, "bond_order": 0.49, "charge": -0.65, "hydrogen_bonds_accepted": 0, "angle_from_the_leaving_atom": 42}]}, {"point": "saddle 4", "what": "Between the two ends of its descents, H20 moves from O11 to O10 and H25 moves from O10 to Si5.", "unstable_mode_per_cm": "390i", "that_mode_mostly_changes": ["O10–H20", "O11–H20"], "free_energy_at_25_C_kJ_per_mol": {"ωB97M-V": 63.7, "PBE0-D3(BJ)": 67.0, "r²SCAN-D4": 54.0, "LC-ωPBE-D3(BJ)": 83.3, "ωB97M-V in C-PCM": 70.7}, "energy_without_thermal_terms_by_ωB97M-V_kJ_per_mol": 7.2, "centre": "Si2", "centre's_charge": 1.96, "centre's_neighbours": [{"atoms": "Si2–Si5", "group": "SiH₃, which leaves", "length_ang": 4.868, "bond_order": 0, "charge": -0.21}, {"atoms": "Si2–O1", "group": "OH", "length_ang": 1.682, "bond_order": 0.68, "charge": -0.89, "hydrogen_bonds_accepted": 1, "angle_from_the_leaving_atom": 126}, {"atoms": "Si2–O3", "group": "OH", "length_ang": 1.696, "bond_order": 0.64, "charge": -0.86, "hydrogen_bonds_accepted": 1, "angle_from_the_leaving_atom": 64}, {"atoms": "Si2–O4", "group": "OH", "length_ang": 1.724, "bond_order": 0.59, "charge": -0.9, "hydrogen_bonds_accepted": 1, "angle_from_the_leaving_atom": 39}, {"atoms": "Si2–F6", "group": "F", "length_ang": 1.731, "bond_order": 0.49, "charge": -0.66, "hydrogen_bonds_accepted": 0, "angle_from_the_leaving_atom": 142}, {"atoms": "Si2–F7", "group": "F", "length_ang": 1.651, "bond_order": 0.58, "charge": -0.61, "hydrogen_bonds_accepted": 0, "angle_from_the_leaving_atom": 82}], "other_changing_bonds": [{"atoms": "Si5–H25", "length_ang": 2.127, "bond_order": 0.29}, {"atoms": "O10–H20", "length_ang": 1.283, "bond_order": 0.36}, {"atoms": "O10–H25", "length_ang": 1.062, "bond_order": 0.6}, {"atoms": "O11–H20", "length_ang": 1.146, "bond_order": 0.48}], "other_imaginary_modes_counted_as_real_per_cm": ["3i"]}, {"point": "the products' complex", "molecules": "SiH₃O₃F + SiH₄ + F⁻ + NH₄⁺ + 3 H₂O", "free_energy_at_25_C_kJ_per_mol": {"ωB97M-V": -110.2, "PBE0-D3(BJ)": -91.4, "r²SCAN-D4": -109.9, "LC-ωPBE-D3(BJ)": -93.6, "ωB97M-V in C-PCM": -114.2}, "energy_without_thermal_terms_by_ωB97M-V_kJ_per_mol": -170.8, "centre": "Si2", "centre's_charge": 1.98, "centre's_neighbours": [{"atoms": "Si2–Si5", "group": "SiH₄, which leaves", "length_ang": 4.114, "bond_order": 0, "charge": 0.57}, {"atoms": "Si2–O1", "group": "OH", "length_ang": 1.629, "bond_order": 0.77, "charge": -0.93, "hydrogen_bonds_accepted": 1}, {"atoms": "Si2–O3", "group": "OH", "length_ang": 1.625, "bond_order": 0.77, "charge": -0.93, "hydrogen_bonds_accepted": 0}, {"atoms": "Si2–O4", "group": "OH", "length_ang": 1.617, "bond_order": 0.8, "charge": -0.96, "hydrogen_bonds_accepted": 0}, {"atoms": "Si2–F7", "group": "F", "length_ang": 1.611, "bond_order": 0.62, "charge": -0.59, "hydrogen_bonds_accepted": 0}]}], "barrier": {"at_25_C_kJ_per_mol": {"ωB97M-V": 73.9, "PBE0-D3(BJ)": 81.7, "r²SCAN-D4": 71.6, "LC-ωPBE-D3(BJ)": 99.4, "ωB97M-V in C-PCM": 83.0}, "range_over_the_methods_kJ_per_mol": 27.8, "that_range_as_percent_of_ωB97M-V's_barrier": 38, "by_ωB97M-V_it_runs": "from the separate reactants to saddle 3", "its_parts_by_ωB97M-V_kJ_per_mol": {"energy_in_a_vacuum": 30.1, "the_continuum": -16.1, "zero_point_energy": 6.6, "thermal_enthalpy": -1.8, "minus_T_times_entropy": 54.9}, "the_same_rise_by_the_structures'_B3LYP-D4_kJ_per_mol": 101.6}, "rates": [{"celsius": 25, "barrier_by_ωB97M-V_kJ_per_mol": 73.9, "log10_of_the_rate_per_second_with_1_mol_per_L_of_etchant_with_its_parts_together": {"ωB97M-V": -0.1, "PBE0-D3(BJ)": -1.5, "r²SCAN-D4": 0.3, "LC-ωPBE-D3(BJ)": -4.6, "ωB97M-V in C-PCM": -1.8}}, {"celsius": 80, "barrier_by_ωB97M-V_kJ_per_mol": 84.5, "log10_of_the_rate_per_second_with_1_mol_per_L_of_etchant_with_its_parts_together": {"ωB97M-V": 0.4, "PBE0-D3(BJ)": -0.8, "r²SCAN-D4": 0.7, "LC-ωPBE-D3(BJ)": -3.4, "ωB97M-V in C-PCM": -1.0}}], "another_path": {"mechanism": "associative: the centre takes a new group, and the bond breaks afterwards", "points": ["the reactants' complex", "saddle 1", "intermediate 1", "saddle 2", "intermediate 2", {"point": "saddle 5", "what": "Between the two ends of its descents, H12 moves from O1 to Si5.", "unstable_mode_per_cm": "942i", "that_mode_mostly_changes": ["Si5–H12", "O1–H12"], "free_energy_at_25_C_kJ_per_mol": {"ωB97M-V": 93.3, "PBE0-D3(BJ)": 87.8, "r²SCAN-D4": 72.8, "LC-ωPBE-D3(BJ)": 106.6, "ωB97M-V in C-PCM": 110.6}, "energy_without_thermal_terms_by_ωB97M-V_kJ_per_mol": 54.2, "centre": "Si2", "centre's_charge": 1.97, "centre's_neighbours": [{"atoms": "Si2–Si5", "group": "SiH₃, which leaves", "length_ang": 3.945, "bond_order": 0, "charge": -0.08}, {"atoms": "Si2–O1", "group": "OH", "length_ang": 1.595, "bond_order": 0.9, "charge": -1.01, "hydrogen_bonds_accepted": 0, "angle_from_the_leaving_atom": 46}, {"atoms": "Si2–O3", "group": "OH", "length_ang": 1.664, "bond_order": 0.67, "charge": -0.86, "hydrogen_bonds_accepted": 1, "angle_from_the_leaving_atom": 65}, {"atoms": "Si2–O4", "group": "OH", "length_ang": 1.62, "bond_order": 0.77, "charge": -0.92, "hydrogen_bonds_accepted": 2, "angle_from_the_leaving_atom": 137}, {"atoms": "Si2–F7", "group": "F", "length_ang": 1.622, "bond_order": 0.61, "charge": -0.59, "hydrogen_bonds_accepted": 0, "angle_from_the_leaving_atom": 117}], "other_changing_bonds": [{"atoms": "O1–H12", "length_ang": 1.172, "bond_order": 0.45}, {"atoms": "Si5–H12", "length_ang": 1.908, "bond_order": 0.47}]}, "the products' complex"], "barrier_at_25_C_kJ_per_mol": {"ωB97M-V": 93.3, "PBE0-D3(BJ)": 87.8, "r²SCAN-D4": 72.8, "LC-ωPBE-D3(BJ)": 106.6, "ωB97M-V in C-PCM": 110.6}}, "net_reaction": {"about": "That bond's reaction with the neutral reagent, between separate molecules in the continuum with no explicit water, each at 1 mol/L but for water, which is pure. Against eight measured equilibria, ωB97M-V's net reactions are 28 kJ/mol (109%) too favourable for the four in which HF replaces a borate's OH, and 6 (47%) off on average for the rest. Against the NBS tables (Wagman et al., J. Phys. Chem. Ref. Data 11, Suppl. 2, 1982), ωB97M-V in SMD hydrates a lone HF 14 kJ/mol (43%) too weakly, and a water 4 kJ/mol (16%) too strongly, which by itself makes the side with HF too high.", "smiles": "F + O[Si](O)(O)[SiH3] >> O[Si](O)(O)F + [SiH4]", "free_energy_at_25_C_kJ_per_mol": {"ωB97M-V": -163.8, "PBE0-D3(BJ)": -142.8, "r²SCAN-D4": -160.7, "LC-ωPBE-D3(BJ)": -148.9, "CCSD(T)": -160.9, "ωB97M-V in C-PCM": -165.5}, "energy_without_thermal_terms_by_ωB97M-V_kJ_per_mol": -155.5}, "other_saddles_or_held_points": {"about": "These are the structures' own B3LYP-D4 energies, with no thermal terms, above the reactants' complex. None is on the paths above.", "list": [{"between": ["the reactants' complex", "an adduct"], "is_a_saddle": true, "energy_kJ_per_mol": 53.5, "changing_bonds_ang": ["Si–F 2.38", "O–H 1.37", "F–H 1.03"]}, {"between": ["intermediate 2", "an intermediate with the bond broken and a new group on the centre"], "is_a_saddle": true, "energy_kJ_per_mol": 105.0, "changing_bonds_ang": ["O–H 1.47", "O–H 1.18", "O–H 1.25", "O–H 1.05"]}, {"between": ["the products' complex", "an adduct"], "is_a_saddle": true, "energy_kJ_per_mol": 108.2, "changing_bonds_ang": ["Si–Si 3.10", "O–H 1.47", "Si–H 2.66", "F–H 0.99"]}]}, "starts_in_the_search": 8459, "series": ["Si–SiH₃, with OH or SiH₃ on the centre, in which what changes is the number of SiH₃ groups on the centre", "Si–SiH₃, with H or OH on the centre, in which what changes is the number of OH groups on the centre", "Si–SiH₃, with OH or F on the centre, in which what changes is the number of F groups on the centre", "M(OH)₃–M′H₃, in which what changes is the elements M and M′", "Si(OH)₃ bound to a larger piece of Si or SiGe, in which what changes is the group that leaves", "Si(OH)₃ bound to a substituted Si, in which what changes is the group that leaves", "Si(OH)₃ bound to a dopant, in which what changes is the group that leaves", "Si(OH)₃–SiH₃ with each etchant"], "structures_ang": {"the separate cluster": ["O -1.732 -1.015 0.006", "Si -0.203 -0.495 -0.323", "O 0.936 -1.598 0.124", "O -0.298 -0.325 -1.960", "Si 0.374 1.481 0.791", "H -1.951 -1.254 0.920", "H 0.886 -2.505 -0.220", "H 0.492 -0.037 -2.441", "H 0.319 1.281 2.263", "H -0.574 2.564 0.421", "H 1.750 1.904 0.418"], "the reactants' complex": ["O -0.240 1.333 0.728", "Si 1.346 0.929 0.460", "O 1.667 1.307 -1.102", "O 1.594 -0.649 0.829", "Si 2.796 2.178 1.807", "F 0.334 -2.584 -0.418", "F 0.579 -2.451 -2.708", "N -2.121 -1.532 0.179", "O -1.586 -0.081 2.644", "O -1.996 0.836 -1.403", "O 0.157 0.179 -3.062", "H -0.704 0.884 1.476", "H 1.129 0.911 -1.836", "H 1.115 -1.376 0.349", "H 2.627 3.634 1.549", "H 4.218 1.824 1.551", "H 2.508 1.928 3.245", "H 0.473 -2.528 -1.656", "H -2.924 -2.163 0.102", "H -2.216 -0.733 -0.488", "H -2.060 -1.145 1.138", "H -1.235 -2.039 -0.039", "H -2.283 0.377 3.140", "H -1.028 -0.500 3.319", "H -1.430 1.175 -0.676", "H -1.345 0.613 -2.105", "H 0.304 0.465 -3.977", "H 0.321 -0.793 -3.048"], "saddle 1": ["O -0.452 1.524 0.154", "Si -1.193 0.019 0.069", "O -2.197 0.324 -1.270", "O -0.347 -1.185 -0.697", "Si -2.631 -0.521 1.826", "F 0.221 -0.402 1.697", "F 2.901 0.595 -1.701", "N 2.802 -0.135 0.998", "O -0.837 0.780 -3.622", "O 0.556 -2.923 2.497", "O 1.022 1.993 -2.096", "H 0.134 1.608 0.922", "H -2.878 1.001 -1.146", "H 0.320 -1.612 -0.141", "H -2.411 -1.924 2.270", "H -2.412 0.373 2.995", "H -4.067 -0.401 1.444", "H 3.281 -1.030 1.139", "H 2.853 0.130 -0.008", "H 0.411 1.587 -2.773", "H 3.271 0.582 1.562", "H 1.795 -0.223 1.299", "H -1.351 1.378 -4.186", "H -1.414 0.602 -2.838", "H -0.330 -3.312 2.542", "H 0.398 -1.988 2.223", "H 0.498 1.944 -1.256", "H 2.059 1.212 -1.904"], "intermediate 1": ["O 0.442 -1.919 1.453", "Si -0.071 -0.310 1.626", "O 0.927 0.943 1.065", "O -0.810 -0.342 0.026", "Si -2.054 0.184 2.800", "F 0.776 -0.231 3.185", "F 2.213 -0.763 -2.423", "N 1.029 -2.831 -1.099", "O -1.982 1.866 -0.951", "O -0.001 2.751 -2.568", "O 1.889 1.312 -1.370", "H 0.945 -2.257 2.209", "H 1.542 1.270 1.737", "H -1.466 -1.045 -0.082", "H -2.094 1.633 3.159", "H -2.178 -0.564 4.085", "H -3.304 -0.084 2.028", "H 2.047 0.234 -1.922", "H 1.487 -2.048 -1.620", "H 0.152 -3.083 -1.568", "H 1.646 -3.650 -1.092", "H 0.821 -2.530 -0.114", "H -1.556 1.056 -0.553", "H -2.130 2.467 -0.205", "H -0.781 2.469 -2.019", "H -0.204 2.461 -3.470", "H 1.203 1.850 -1.865", "H 1.513 1.161 -0.453"], "saddle 2": ["O -1.108 -2.328 -2.697", "Si -0.300 -1.607 -1.472", "O 0.063 -0.007 -1.621", "O -0.564 -2.170 0.056", "Si -3.163 -0.239 -0.860", "F 1.189 -2.204 -1.710", "F 1.532 3.145 0.181", "N -0.497 1.711 1.462", "O 2.396 1.254 -0.964", "O 0.804 -0.756 2.015", "O 3.310 -0.342 0.973", "H -2.049 -2.079 -2.705", "H -0.675 0.607 -1.475", "H -1.488 -2.073 0.345", "H -3.927 -0.533 0.421", "H -4.333 0.144 -1.747", "H -2.711 1.179 -0.494", "H 2.799 0.650 -0.277", "H 0.208 2.324 1.002", "H -0.861 2.172 2.302", "H -1.277 1.536 0.812", "H -0.047 0.803 1.722", "H 1.592 0.772 -1.278", "H 1.944 2.307 -0.342", "H 0.332 -1.370 1.407", "H 0.717 -1.140 2.901", "H 3.666 -1.183 0.647", "H 2.449 -0.572 1.401"], "intermediate 2": ["O -1.158 -1.506 0.831", "Si -0.817 -2.444 -0.447", "O 0.241 -1.810 -1.501", "O -0.156 -3.854 0.016", "Si -2.609 1.253 0.098", "F -2.201 -2.731 -1.230", "F 2.129 1.499 -1.202", "N 0.831 2.248 1.170", "O 2.466 -0.655 -0.308", "O 1.116 -0.451 2.009", "O -0.109 0.587 -2.518", "H -1.690 -0.625 0.645", "H 0.046 -0.915 -1.925", "H -0.557 -4.354 0.743", "H -1.998 2.522 0.697", "H -4.066 1.666 0.216", "H -2.414 1.658 -1.366", "H 2.324 0.471 -0.781", "H 1.269 2.991 1.724", "H 0.926 1.329 1.653", "H -0.170 2.460 1.037", "H 1.297 2.169 0.244", "H 2.104 -0.615 0.621", "H 1.811 -1.215 -0.791", "H 0.272 -0.885 1.738", "H 1.367 -0.841 2.861", "H -0.904 0.995 -2.127", "H 0.650 1.053 -2.105"], "saddle 3": ["O -1.015 1.343 -0.110", "Si -0.082 2.526 0.547", "O 0.013 3.972 -0.209", "O 1.199 2.049 1.470", "Si -0.517 -2.320 -2.445", "F -1.101 2.933 1.750", "F 1.312 1.938 -1.136", "N -0.987 -2.129 0.991", "O -2.980 -0.088 1.212", "O 1.512 -0.763 1.513", "O 2.087 -0.306 -0.998", "H -0.663 0.878 -0.885", "H 0.573 3.978 -1.000", "H 2.056 2.062 1.016", "H -1.328 -1.546 -3.481", "H 0.826 -1.653 -2.813", "H -0.269 -3.562 -3.297", "H -0.913 -2.275 -0.058", "H -1.773 -1.472 1.185", "H 1.538 -0.876 -1.594", "H -0.097 -1.711 1.322", "H -1.151 -3.027 1.458", "H -3.118 0.301 2.089", "H -2.350 0.518 0.761", "H 1.900 -0.585 -0.042", "H 2.221 -1.096 2.086", "H 1.737 0.734 -1.096", "H 1.374 0.176 1.767"], "intermediate 3": ["O 1.520 1.066 -0.063", "Si 1.703 -0.408 0.722", "O 1.824 -1.839 -0.173", "O 1.683 -0.451 2.402", "Si -2.249 0.984 -2.168", "F 3.419 -0.256 0.704", "F 0.026 -0.598 0.716", "N -0.759 2.312 1.007", "O -1.015 -1.887 -3.110", "O -0.305 1.094 3.538", "O -0.062 -3.148 -1.223", "H 2.348 1.540 -0.230", "H 0.703 -2.609 -0.774", "H 2.554 -0.349 2.814", "H -1.343 2.213 -2.157", "H -2.708 1.099 -0.710", "H -3.471 1.653 -2.790", "H 0.105 1.996 0.513", "H -0.318 -1.678 -3.754", "H -0.760 -3.281 -0.558", "H -0.797 3.336 1.041", "H -1.580 1.957 0.493", "H -1.407 -0.976 -2.827", "H -0.735 1.918 1.975", "H 2.721 -2.119 -0.410", "H -1.013 0.516 3.860", "H -0.482 -2.568 -2.047", "H 0.396 0.482 3.207"], "saddle 4": ["O 1.628 1.201 2.114", "Si 1.841 -0.317 1.421", "O 0.584 -1.454 1.335", "O 1.425 0.348 -0.115", "Si 0.441 -1.656 -3.046", "F 2.280 -0.952 2.970", "F 3.315 -0.820 0.872", "N -0.597 2.098 -0.664", "O -0.885 2.415 2.154", "O -2.059 -0.288 -1.623", "O -1.852 -0.878 0.722", "H 1.855 1.215 3.055", "H 0.555 -2.060 2.092", "H 1.474 -0.281 -0.855", "H 1.746 -1.400 -2.291", "H 0.947 -1.299 -4.435", "H 0.573 -3.169 -3.145", "H -0.342 2.929 -1.205", "H -0.879 -1.109 0.934", "H -1.972 -0.636 -0.391", "H -0.929 2.369 0.284", "H -1.327 1.563 -1.156", "H -1.510 1.781 2.538", "H -0.010 1.964 2.193", "H -1.270 -0.757 -2.157", "H -2.888 -0.610 -2.015", "H 0.237 1.465 -0.519", "H -2.385 -1.663 0.934"], "the products' complex": ["O 1.678 -0.722 -1.232", "Si 1.593 0.675 -0.399", "O 0.522 1.665 -1.118", "O 1.353 0.445 1.184", "Si 0.052 4.144 1.189", "F -0.983 -0.366 1.704", "F 3.007 1.436 -0.527", "N -1.054 -1.695 -1.769", "O 1.939 -2.939 0.195", "O -0.712 -2.766 0.825", "O -1.919 0.694 -0.459", "H -0.135 5.237 2.177", "H -0.432 1.440 -0.962", "H 0.435 0.119 1.461", "H -0.746 2.970 1.612", "H -0.408 4.616 -0.139", "H 1.489 3.789 1.129", "H -1.468 -2.178 -2.571", "H 1.868 -1.565 -0.725", "H -2.702 1.252 -0.342", "H -1.048 -2.303 -0.922", "H -0.077 -1.422 -1.966", "H 0.990 -2.997 0.475", "H -1.589 -0.838 -1.533", "H 2.101 -3.738 -0.330", "H -1.211 -3.410 1.348", "H -1.686 0.327 0.443", "H -0.859 -1.869 1.251"], "saddle 5": ["O 0.084 1.025 2.551", "Si -0.583 0.265 1.317", "O -1.061 1.343 0.144", "O 0.321 -0.859 0.579", "Si -0.223 4.071 2.294", "F 0.068 -3.203 1.011", "F -1.938 -0.491 1.789", "N -0.484 -3.806 -1.470", "O -1.028 0.912 -2.389", "O 0.450 -1.066 -2.109", "O 3.057 -0.240 0.437", "H 0.016 2.195 2.546", "H -1.120 2.284 0.396", "H 0.208 -1.901 0.813", "H 0.953 4.998 2.080", "H -0.982 4.316 0.996", "H -1.068 4.889 3.245", "H -1.483 -3.983 -1.617", "H -0.610 1.652 -2.868", "H 2.108 -0.477 0.520", "H -0.207 -2.947 -1.975", "H -0.281 -3.650 -0.433", "H -0.366 0.079 -2.402", "H 0.053 -4.604 -1.827", "H -1.083 1.168 -1.399", "H 1.354 -0.975 -2.449", "H 3.329 -0.013 1.339", "H 0.514 -0.984 -1.118"]}, "run_times": ["search by a learned potential (OrbMol-v2) plus a model of solvation (28 atoms): 741 s on 32 vCPUs (AMD EPYC).", "convergence of saddles, with the descents to their ends, by B3LYP-D4 in C-PCM water, in PySCF, 9 runs (28 atoms): 353 to 970 s each on 8 vCPUs (AMD EPYC, Intel Xeon).", "relaxation of the lowest candidates by B3LYP-D4 in C-PCM water, in PySCF, 5 runs (28 atoms): 352 to 584 s each on 8 vCPUs (AMD EPYC).", "vibrations by B3LYP-D4 in C-PCM water, in PySCF, 11 runs (17 to 28 atoms): 161 to 1,301 s each on 16 vCPUs (AMD EPYC, Intel Xeon).", "def2-TZVPD single points in PySCF, in four functionals in SMD water, and in ωB97M-V also in C-PCM and a vacuum, 16 runs (2 to 28 atoms): 11 to 1,221 s each on 4 vCPUs (AMD EPYC, Intel Xeon).", "search by a learned potential (OrbMol-v2) plus a model of solvation, 2 runs (11 to 17 atoms): 36 to 483 s each on 16 vCPUs (AMD EPYC).", "relaxation of the lowest candidates by B3LYP-D4 in C-PCM water, in PySCF, 5 runs (2 to 17 atoms): 12 to 150 s each on 4 vCPUs (AMD EPYC).", "vibrations by B3LYP-D4 in C-PCM water, in PySCF, 4 runs (2 to 11 atoms): 7 to 167 s each on 4 vCPUs (AMD EPYC).", "search by a learned potential (OrbMol-v2) plus a model of solvation, 3 runs (2 to 8 atoms): 11 to 142 s each on 4 vCPUs (AMD EPYC)."]}